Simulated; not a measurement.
{"formula": "Ba2Mn(OH)6", "space_group": "P2_1/c", "property": "magnetic ordering temperature, exchange couplings and magnons", "method": {"name": "r²SCAN+U (U = 1.7 eV on Mn) fit to collinear orders' energies, with a classical Monte Carlo", "program": "The DFT code and UppASD 6.0.2", "known_error": "On oxides and fluorides with a U it was mostly too low, and came within a quarter of the measured ordering temperature for 7 of 9 in our first test but only 1 of 11 in a second, where it gave 0.1 to 2 times the measured one, and it was far too high for a ferromagnetic iodide."}, "notes": ["These values belong to the calculated collinear order, which may well not be the real one, and another order would have others.", "The couplings are from the energies of collinear orders, with the relaxed crystal held. 17 runs were made, in cells of up to 60 atoms. The k-meshes have 16 to 36 points.", "The magnons are from linear spin-wave theory without anisotropy.", "The Curie–Weiss temperature is much rougher than an ordering temperature, and can have the wrong sign where couplings compete.", "A coupling's neighbours are the number of such pairs that an atom of its first site has, on average.", "With the same couplings, quantum spins S would have mean-field and Curie–Weiss temperatures (S + 1)/S times as large as these classical ones.", "With a U the couplings and magnons may still be too strong. Classical spins order too low, which can hide that in the temperature.", "The remaining notes are on the crystal's structure and ground state.", "In our tests on oxides of divalent Mn or Ni, the gap in r²SCAN with a U was mostly too narrow, by up to 1.8 eV.", "r²SCAN+U can choose the wrong magnetic order, or give one to a crystal that really has none."], "caution": "Some of these results are doubtful; see the notes after them.", "structure": {"cell": {"a": 6.031, "b": 6.395, "c": 10.409, "beta": 124.83}, "sites": [["Ba", "4e", 0.27, 0.0619, 0.7467], ["Mn", "2a", 0, 0, 0], ["O", "4e", 0.1671, 0.0198, 0.2493], ["O", "4e", 0.2226, 0.7205, 0.0379], ["O", "4e", 0.3598, 0.2138, 0.0458], ["H", "4e", 0.3175, 0.5733, 0.8154], ["H", "4e", 0.3157, 0.7109, -0.0127], ["H", "4e", 0.284, 0.174, 0.4697]], "relaxed_in": "r²SCAN+U (U = 1.7 eV on Mn)", "starting_structure": "a measured one from the Crystallography Open Database"}, "values": {"neel_temperature_K": 2.6, "mean_field_temperature_K": 4.0, "curie_weiss_temperature_K": -7.8, "model_keeps_the_order": true, "magnon_bandwidth_meV": 0.59, "fastest_magnon_speed_km_per_s": 0.39, "slowest_magnon_speed_km_per_s": 0.17, "mean_spins_with_what_they_induce_μB": {"Mn": 5.0}, "chief_couplings": [{"pair": "Mn–Mn", "distance_Å": 6.03, "neighbours": 2, "spins": "parallel", "J_meV": -0.11}, {"pair": "Mn–Mn", "distance_Å": 6.11, "neighbours": 4, "spins": "opposed", "J_meV": -0.21}, {"pair": "Mn–Mn", "distance_Å": 6.15, "neighbours": 4, "spins": "opposed", "J_meV": -0.17}, {"pair": "Mn–Mn", "distance_Å": 6.4, "neighbours": 2, "spins": "parallel", "J_meV": -0.12}, {"pair": "Mn–Mn", "distance_Å": 8.54, "neighbours": 2, "spins": "parallel", "J_meV": -0.01}, {"pair": "Mn–Mn", "distance_Å": 8.79, "neighbours": 2, "spins": "parallel", "J_meV": 0.0}]}, "ground_state": {"method": "r²SCAN+U", "program": "dft", "energy_above_hull_meV_per_atom": 0, "magnetic_order": "antiferromagnetic"}, "notes_on_the_results": {"notes": ["They are fitted to E = −Σ J e·e over pairs of unit vectors, so a positive J favours parallel spins. There are 6 couplings, out to 8.8 Å, which take in those of longer bonds. The fit misses the energies by 0.00 meV per spin, where those energies span 1.5 meV per spin.", "All of one atom's couplings add up to: Mn +1.02 meV. In such a sum each counts as positive where it favours this order. In the model, parallel spins lie 1.5 meV per spin above this order, with the structure held.", "In the model this order is stable against every small turn, so no spiral, canting or other order lies lower.", "Couplings that oppose this order cancel 32% of those that favour it. The Monte Carlo's figure is sensitive to errors in that share."]}, "run_times": {"this_property": ["r²SCAN+U single point, 17 runs (spin-polarised): from 9 s (30 atoms, 36 k-points) to 38 s (60 atoms, 16 k-points) on 16 vCPUs, summing to 5.7 min.", "UppASD, classical Heisenberg Monte Carlo temperature scan with the model's ground state and spin waves (2 spins and 16 couplings per cell, supercells of some thousands of spins): 24 s on 16 vCPUs (AMD EPYC).", "Together these used 98 vCPU-minutes."]}}